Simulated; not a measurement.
{"property": "capture of carriers at a defect's level", "host": "β-Si₃N₄", "formula": "Si3N4", "space_group": "P6_3/m", "defect": "Al on a site of Si next to Si on a site of N", "symbol": "Al_Si–Si_N", "level": "(0/-1)", "lies_on": "site 1 of N's 2 kinds (3 Si at a mean 1.73 Å in the crystal)", "method": "Every value is calculated by DFT, and not measured, in our plane-wave PAW DFT code. Each is under its method's name: the screened hybrid HSE06; DD-r²SCAN, which is r²SCAN with a share of 1/ε∞ = 0.248 of unscreened exact exchange; the middle-range hybrid HISS; or plain r²SCAN, whose gap is too narrow. The cell has 168 sites, on r²SCAN's lattice, with one mean-value k-point and smooth cutoffs centred on 480 eV (HSE06 and HISS) and 510 eV (DD-r²SCAN and r²SCAN). Each charge's start came from a search of many sites, shapes and spins in r²SCAN and HSE06, on an earlier build. HSE06 relaxed those starts. To find two states that a downhill path joins, one charge's structure is then given the other charge and relaxed. Each method relaxed both states at those spins, and followed each along the line through the minima, with closed shells kept unpolarised. Lower electronic states were searched for at both minima's structures, and not at the other points. The points take a looser SCF tolerance than the default, which moved a test's energy by under 0.2 meV. Where the carrier leaves its orbital on the defect, the difference of the two curves is extended as a straight line. Levels have Kumagai and Oba's correction (Phys. Rev. B 89, 195205), and count from that method's own band edges. The ions beyond the cell are added, as a second vibration that a point charge displaces, to the relaxation energies, Huang–Rhys factors, light, barriers and cross-sections. Cross-sections follow Alkauskas, Yan and Van de Walle (Phys. Rev. B 90, 075202), on each method's anharmonic curves. All take HSE06's electron–phonon coupling with the bands within 26 meV of the edge, uncorrected for the cell's charge, and a point charge's Sommerfeld factor at HSE06's harmonic mean mass. That analysis is by our own code. There is no spin–orbit coupling, dispersion term, vibrational entropy or narrowing of the gap by vibrations.", "lab_check": {"result": "This kind missed most of the marks that were set before it was compared with measurements. Only its levels passed. The figures are HSE06's, mostly for Si, Ge and GaN, and no gate oxide or silicon nitride was checked.", "levels": "Passed in HSE06 and DD-r²SCAN, and missed in the other two. 55 of 57 were found, and missed by 0.13 eV on average (10% of the gap), and by up to 0.67. DD-r²SCAN's missed by 0.13, HISS's by 0.18 and r²SCAN's by 0.28. Differences within a host missed by 0.14 eV, which is 90% of their mean size, though those over 0.2 eV had the right sign in 93% of pairs. The only three in oxides (Ga₂O₃ and ZnO) were all about 0.4 eV too shallow (34 to 71% of their depth). HSE06's gaps of GaN and AlN are 8% too narrow, and the other hybrids' 5 to 16% too wide. Oxides' gaps may be further off.", "relaxation_energies": "Missed. 20 were too large by 0.17 eV on average (53% of the measured mean), as an offset and not a factor, and the other hybrids' were larger still. In GaN about 0.07 eV of that comes from how the measured ones are defined. Changes within a host were good to 28%, and those over 0.1 eV had the right sign in 96% of pairs. Ten phonon energies were 37% too low, largely as they leave out the ions beyond the cell.", "light": "Missed. All 16 energies were too low, by 0.45 eV on average (17%; DD-r²SCAN's missed by 12% and HISS's by 11%) and by up to 1.3 in ZnO, though changes over 0.2 eV within a host all had the right sign. Ten widths in GaN were within 11% on average, but their order was unreliable.", "cross_sections": "Missed badly. 30 of 44 got a value. The 16 that release under three times their relaxation energy were off by a median factor of 10, and by up to 10⁵. The other 14 were off by a median factor of about 6,000, and by up to 10¹⁰ or more, nearly all too low, as were all 7 at attractive centres.", "barriers": "Missed. The cross-sections' own had a value for only 11, which missed by 0.02 eV on average, or as much as their size. Of the 16 classical barriers on the curves, 8 were under 0.1 eV, and the rest were 0.12 to 2.3 eV. So a high barrier or a small cross-section here doesn't show that the real capture is slow."}, "known_error": "A random sample, of 69 levels of 25 defects, was repeated in HSE06 in a cell about twice as large, at one k-point. In gaps over 2 eV the levels moved by 0.3% of the gap on average, the relaxation energies by 1.5% of their mean and the barriers by 5% of theirs. In narrower gaps those were 1.3%, 7% and 27%, the last mostly in a few cases. Cross-sections typically moved under twofold, but at worst by over 10⁵ (in Ge). By the later, fuller set of those repeats, about one in nine distances between the minima, and one in seven Huang–Rhys factors, moved by 10% or more. Searching 26 crossings in all coordinates changed their barriers by about 20% of their mean, and lowered 5 by over 0.1 eV. In a small cell, VASP's HSE06 repeated 172 sums of the two relaxation energies to 0.3% of their mean in the wider gaps, and to 0.5% in the narrower. In one more it ended in another electronic state, and was 55% higher. A barrier that rests on an extended curve is rough. Searching 61 defects again, with three times the random moves, found a lower state at 7 of their 183 stable charges (4%).", "definitions": "Q is the mass-weighted distance along the straight line from the higher charge's minimum (x = 0) to the lower's (x = 1). A charge's relaxation energy is its energy at the other's structure above its own minimum. Its phonon energy is from the cell's curvature along Q about that minimum, and its Huang–Rhys factor counts the phonons in its relaxation. A barrier on the curves is the least classical energy at which the two states meet, with the carrier at its band's edge. Tunnelling or a crossing off the line can make a real activation energy far lower, and a repulsive centre's field adds to it. Marcus's is (released − λ)²/4λ, for the mean relaxation energy λ, where the two are within twofold. A capture is inverted if it releases more than the final charge's relaxation energy. Light's energies are vertical ones, between the level and that band's edge. They're given where they lie in the gap and both charges keep the carrier on the defect, and don't show that it glows. A width is at half height, for a Gaussian. It takes one vibration along the line for all those in the cell, and so is narrower than they would give wherever soft and stiff ones both take part. A cross-section is for direct capture by many phonons alone, into one final structure, and is the coefficient over √(3kT/m), with the density-of-states mass. It leaves out capture through excited or hydrogen-like states, other vibrations, Auger capture and light, so a real one can be far larger. The carrier is taken to be in its band, though many oxides trap holes by themselves. A host's atom between the sites, with an empty site beside it, has sometimes just swung aside by about 1 Å, with its bonds whole. A small v is a vacancy.", "notes_with_values_in_HSE06_unless_they_name_another_method": ["Some of these results are doubtful; see the notes after them."], "band_gap_eV": {"HSE06": 5.77, "DD-r²SCAN": 6.95, "HISS": 6.62, "r²SCAN": 4.99}, "level_above_valence_band_eV": {"HSE06": 4.28, "DD-r²SCAN": 4.77, "HISS": 4.82, "r²SCAN": 3.56}, "distance_between_the_minima_u½Å": {"HSE06": 3.62, "DD-r²SCAN": 3.61, "HISS": 3.6, "r²SCAN": 3.59}, "longest_move_of_an_atom_Å": {"HSE06": 0.59, "DD-r²SCAN": 0.58, "HISS": 0.58, "r²SCAN": 0.58}, "part_of_each_relaxation_energy_from_ions_beyond_the_cell_eV": 0.21, "states": [{"charge": 0, "net_spin_μB": 0, "structure_in_HSE06": "One Si lies 0.59 Å from a 3-fold site of N, with 1 N at 1.96 Å, 2 Si at 2.17 to 2.18 Å and 1 Al at 2.26 Å. One Al lies 0.52 Å from a 4-fold site of Si, with 3 N at 1.79 to 1.82 Å and 1 Si at 2.26 Å. Those two atoms are 2.26 Å apart.", "relaxation_energy_eV": {"HSE06": 1.25, "DD-r²SCAN": 1.27, "HISS": 1.29, "r²SCAN": 1.18}, "phonon_energy_meV": {"HSE06": 51, "DD-r²SCAN": 51, "HISS": 52, "r²SCAN": 49}, "Huang_Rhys_factor": {"HSE06": 22.0, "DD-r²SCAN": 22.0, "HISS": 22.0, "r²SCAN": 21.0}}, {"charge": -1, "net_spin_μB": 1, "structure_in_HSE06": "One Si lies on a 3-fold site of N, with 2 Si at 2.11 to 2.12 Å and 1 Al at 2.21 Å. One Al lies 0.57 Å from a 4-fold site of Si, with 3 N at 1.80 to 1.81 Å and 1 Si at 2.21 Å. Those two atoms are 2.21 Å apart.", "relaxation_energy_eV": {"HSE06": 1.31, "DD-r²SCAN": 1.48, "HISS": 1.52, "r²SCAN": 1.33}, "phonon_energy_meV": {"HSE06": 28, "DD-r²SCAN": 30, "HISS": 31, "r²SCAN": 29}, "Huang_Rhys_factor": {"HSE06": 41.0, "DD-r²SCAN": 44.0, "HISS": 45.0, "r²SCAN": 41.0}}], "electron_capture": {"reaction": "Al_Si–Si_N(0) + e⁻ → Al_Si–Si_N(-1)", "centre": "neutral", "energy_released_eV": {"HSE06": 1.48, "DD-r²SCAN": 2.18, "HISS": 1.8, "r²SCAN": 1.43}, "barrier_rests_on_an_extended_curve_in": "r²SCAN", "barrier_on_the_curves_eV": {"HSE06": 0.02, "HISS": 0.04, "r²SCAN": 0.0}, "Marcus's_barrier_eV": {"HSE06": 0.01, "DD-r²SCAN": 0.12, "HISS": 0.03, "r²SCAN": 0.01}, "emitted_light_eV": {"HSE06": 0.17, "DD-r²SCAN": 0.7, "HISS": 0.28, "r²SCAN": 0.1}, "its_width_at_0_K_eV": {"DD-r²SCAN": 0.5}, "absorbed_light_that_frees_the_carrier_eV": {"HSE06": 2.73, "DD-r²SCAN": 3.45, "HISS": 3.09, "r²SCAN": 2.61}, "doubts_on_the_cross_section": "A value over 6.0e-14 cm² passes what s-wave scattering allows at 300 K, so it only shows that the capture is very fast.", "direct_multiphonon_cross_section_at_300_K_cm²": {"HSE06": 6.2e-14, "DD-r²SCAN": 1.5e-15, "HISS": 3.8e-14, "r²SCAN": 7.6e-14}, "its_range_among_the_hybrids_in_decades": 1.6, "in_HSE06": {"coupling_eV_per_u½Å": 0.056, "coupling_taken_at": "Al_Si–Si_N(-1)", "Sommerfeld_factor_at_300_K": 1.0, "coefficient_at_300_K_cm³_per_s": 8.5e-07, "cross_section_cm²": {"150 K": 8.7e-14, "450 K": 5e-14}, "its_activation_energy_near_300_K_eV": -0.01}}, "hole_capture": {"reaction": "Al_Si–Si_N(-1) + h⁺ → Al_Si–Si_N(0)", "centre": "attractive", "energy_released_eV": {"HSE06": 4.28, "DD-r²SCAN": 4.77, "HISS": 4.82, "r²SCAN": 3.56}, "barrier_on_the_curves_eV": {"HSE06": "not found, as the level stops moving", "DD-r²SCAN": "not found, as the level stops moving", "HISS": "not found, as the level stops moving", "r²SCAN": "not found, as the level stops moving"}, "Marcus's_barrier_eV": {"HSE06": 1.76, "DD-r²SCAN": 2.1, "HISS": 2.08, "r²SCAN": 1.06}, "emitted_light_eV": {"HSE06": 3.04, "DD-r²SCAN": 3.5, "HISS": 3.54, "r²SCAN": 2.38}, "its_width_at_0_K_eV": {"HSE06": 0.43, "DD-r²SCAN": 0.43, "HISS": 0.43, "r²SCAN": 0.43}, "absorbed_light_that_frees_the_carrier_eV": {"HSE06": 5.6, "DD-r²SCAN": 6.25, "HISS": 6.35, "r²SCAN": 4.89}, "no_cross_section": "The curves give none."}, "agreement_between_methods": {"the_level_lies": {"in the gap's upper half": "HSE06, DD-r²SCAN, HISS and r²SCAN"}, "the_electron's_capture_is": {"inverted": "HSE06, DD-r²SCAN, HISS and r²SCAN"}, "the_hole's_capture_is": {"inverted": "HSE06, DD-r²SCAN, HISS and r²SCAN"}, "range_of_λ_among_the_hybrids_as_percent_of_its_mean": 9}, "atoms_in_HSE06": {"orbital_that_takes_the_carrier": "By Löwdin's projections at x = 0.4 and one k-point, which can make like atoms differ, it has 53% on Si1 (mostly p) and 14% on N4 (mostly p), and 2% on the half of the atoms that is furthest from the defect.", "bonds_and_near_distances_that_change_most_Å_from_0_to_-1": ["N4–Si1 1.958 → 2.859", "Si4–N4 1.880 → 1.769", "Si6–N4 1.852 → 1.755", "Si5–N4 1.850 → 1.754", "Si3–Si1 2.178 → 2.113", "Si2–Si1 2.171 → 2.117"], "columns": "atom | place at x = 0, in Å from the defect's middle | move to x = 1, in Å | moments at x = 0 and 1, in μB | Bader charges likewise", "nearest_atoms": ["Si1 | 0.88 -0.65 0.29 | -0.01 0.03 -0.59 | 0.00 0.44 | 1.02 0.56", "Al1 | -0.88 0.65 -0.29 | -0.04 0.04 -0.01 | 0.00 0.03 | 2.45 2.45", "N1 | -2.11 -0.65 -0.32 | -0.02 0.01 0.02 | 0.00 0.00 | -2.42 -2.42", "N2 | -0.56 1.44 -1.87 | -0.09 0.04 -0.04 | 0.00 0.01 | -2.41 -2.42", "N3 | -0.68 1.51 1.30 | 0.03 -0.03 0.01 | 0.00 0.01 | -2.41 -2.42", "N4 | 0.94 -0.68 2.25 | -0.01 0.01 0.32 | 0.00 0.08 | -2.38 -2.38", "Si2 | 0.75 -2.74 -0.26 | 0.00 0.01 -0.03 | 0.00 0.06 | 2.93 2.90", "Si3 | 2.82 0.18 -0.26 | 0.01 -0.01 -0.04 | 0.00 0.07 | 2.92 2.90", "Si4 | -0.54 0.43 2.57 | 0.06 -0.04 0.02 | 0.00 0.01 | 3.17 3.19", "Si5 | 0.73 -2.49 2.56 | 0.00 0.08 0.01 | 0.00 0.01 | 3.17 3.18", "Si6 | 2.62 0.05 2.56 | -0.07 -0.03 0.01 | 0.00 0.01 | 3.16 3.18", "N5 | 3.47 -0.38 -1.75 | 0.09 0.05 -0.04 | 0.00 0.02 | -2.39 -2.40", "N6 | 0.93 -0.67 -3.06 | 0.00 0.00 -0.10 | 0.00 0.08 | -2.37 -2.38"], "Bader_electrons_on_no_atom_in_the_whole_cell": [2.05, 2.29]}, "curves_in_HSE06": {"columns": "x | Q in u½Å | the cell's energy in eV above its own minimum, of Al_Si–Si_N(0) | of Al_Si–Si_N(-1). Brackets mark a point that the curve leaves out, as one charge's electrons are changing their state there or before it, and a dash one that wasn't obtained.", "points": ["-0.53 | -1.93 | 2.685 | (4.298)", "-0.43 | -1.57 | 1.464 | (3.055)", "-0.32 | -1.14 | 0.628 | 2.163", "-0.24 | -0.88 | 0.327 | 1.804", "0.00 | 0.00 | 0.000 | 1.108", "0.20 | 0.72 | 0.111 | 0.733", "0.40 | 1.45 | 0.336 | 0.423", "0.60 | 2.17 | 0.585 | 0.191", "0.80 | 2.90 | 0.821 | 0.048", "1.00 | 3.62 | 1.039 | 0.000", "1.34 | 4.86 | 1.416 | 0.146", "1.69 | 6.11 | 1.909 | 0.616", "2.02 | 7.33 | 2.617 | 1.417", "2.36 | 8.55 | 3.677 | 2.608"]}, "host_crystal": {"primitive_cell_Å": ["0.0000 0.0000 -2.9061", "3.8027 -6.5865 0.0000", "-7.6055 0.0000 0.0000"], "supercell_matrix": [[0, 2, 1], [0, 1, -1], [-4, -1, 0]], "nearest_image_Å": 13.2, "means_over_directions_in_r²SCAN": {"optical_permittivity": 4.02, "static_permittivity": 7.75, "mean_longitudinal_optical_phonon_meV": 130}, "masses_of_one_band_and_valley_in_HSE06": {"electron": {"density_of_states": 0.71, "harmonic_mean": 0.47}, "hole": {"density_of_states": 1.0, "harmonic_mean": 0.96}}}, "notes_on_the_results": {"notes_with_values_in_HSE06_unless_they_name_another_method": ["This Al_Si–Si_N(-1) lies 0.31 eV above the lowest that was found at that charge, which lies on site 2 of N's 2 kinds (3 Si at a mean 1.74 Å in the crystal). The level between the two charges' lowest states, which needs a change of site, is at 3.97 eV from the valence band's edge.", "Al_Si–Si_N(-1) is never the lowest charge (a negative U), by at least 0.26 eV: 0 and -2 are equal at 3.71 eV from the valence band's edge, though their lowest states and its own aren't all on one kind of site.", "In the search for starts this pair at 0 and -1 lay above its separated parts at every Fermi level, so there it isn't bound, and would last only while they can't move.", "In HSE06, DD-r²SCAN, HISS and r²SCAN the level stops moving along the line before it reaches the valence band. An excited state, which an extended curve may follow, or other motions could still take it there, so this doesn't show that holes are captured slowly.", "In r²SCAN the curves leave out one or more points at or between the minima, from where the energy or slope breaks from their trend, so barriers beyond that are less sure."]}, "run_times": ["HSE06 relaxation and search for lower electronic states in our DFT code, 4 runs (168 atoms): 17 to 25 s each on one H100.", "HSE06 in our DFT code: both charges' relaxations, the points of both curves, and the searches for lower electronic states (168 atoms): 127 s on one H100.", "HSE06 relaxation of the perfect supercell, and band edges in the primitive cell, in our DFT code (168 atoms): 27 s on one H200.", "HSE06 electron–phonon couplings with the band edges in our DFT code (168 atoms): 110 s on one H100.", "DD-r²SCAN in our DFT code: both charges' relaxations, the points of both curves, and the searches for lower electronic states (168 atoms): 159 s on one H100.", "DD-r²SCAN relaxation of the perfect supercell, and band edges in the primitive cell, in our DFT code (168 atoms): 17 s on one H200.", "HISS in our DFT code: both charges' relaxations, the points of both curves, and the searches for lower electronic states (168 atoms): 173 s on one H100.", "HISS relaxation of the perfect supercell, and band edges in the primitive cell, in our DFT code (168 atoms): 37 s on one H200.", "r²SCAN in our DFT code: both charges' relaxations, the points of both curves, and the searches for lower electronic states (168 atoms): 541 s on 32 vCPUs (AMD EPYC 9755).", "r²SCAN relaxation of the perfect supercell, and band edges in the primitive cell, in our DFT code (168 atoms): 12 s on 32 vCPUs (AMD EPYC)."]}